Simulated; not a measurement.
{"formula": "BaSn(BO3)2", "space_group": "R-3", "property": "lattice thermal conductivity", "of": {"temperature_K": 300}, "method": {"name": "the phonons' Boltzmann equation with three-phonon, four-phonon and isotope scattering, and wave-like tunnelling between branches, on forces from r²SCAN", "program": "The DFT code, phono3py 4.13 and FourPhonon 1.3, with our own scripts for the force constants", "known_error": "In our test of r²SCAN near 300 K on 44 crystals that are bonded in three dimensions, it lay typically 13% above single crystals' measured values and 50% above polycrystals', and one in ten was off by a factor of 2."}, "notes": ["The crystal is taken as perfectly ordered, and any mixing of its elements on one kind of site, as in a solid solution, would usually lower the conductivity, and greatly if their masses differ widely.", "The conductivity is a mean over directions, for the perfect lattice as it is at 0 K, whether or not that survives to this temperature.", "The force constants were fitted to the forces in 142 randomly displaced supercells, with Born charges found by perturbation theory with r²SCAN.", "The strongest bonds set the cubic forces' share, which says little of a loosely held atom.", "The carriers' medians are weighted by the heat that each mode carries, and that of the free path needn't be the product of the other two. These medians follow whichever modes still carry the heat, so more scattering can raise them.", "The carriers' speed along a direction is only its part that way, and the figures that name no direction are of the mean.", "Branches are counted from the lowest at each wavevector.", "The phonons' mesh has 1,089 wavevectors, and a listed mode's share of the heat is that of all its equivalent wavevectors together. The modes nearest Γ also stand for the longer waves that the mesh misses, so their shares, and those of the lowest frequencies, depend on the mesh. The four-phonon rates are sampled at random, so the lifetime and share of a mode that is scattered mostly that way can be far off.", "Tunnelling between branches is in the conductivity, and is left out of the shares of the heat and of the medians.", "The grains' walls are taken to scatter every phonon. The values by axis within one grain have the bulk crystal's tunnelling.", "Wavevectors q are in the reciprocal axes of the conventional cell.", "The values leave out spin–orbit coupling.", "The remaining notes are on the crystal's structure and ground state.", "The gap in r²SCAN is typically 20 to 30% too narrow, by our tests."], "structure": {"cell": {"a": 5.039, "c": 17.624}, "sites": [["Ba", "3a", 0, 0, 0], ["Sn", "3b", 0, 0, 0.5], ["B", "6c", 0, 0, 0.2315], ["O", "18f", 0.0335, 0.4337, 0.9021]], "relaxed_in": "r²SCAN", "starting_structure": "a calculated one, made by putting other elements into a structure from the Materials Project or the Crystallography Open Database and relaxing it with the learned potential PET-OMat"}, "values": {"conductivity_W_per_m_K": 4.3, "conductivity_by_axis_W_per_m_K": {"a": 5.2, "b": 5.2, "c": 2.5}, "isotopically_pure_conductivity_W_per_m_K": 4.3, "conductivity_in_100_nm_grains_W_per_m_K": 3.1, "conductivity_by_axis_within_one_100_nm_grain_W_per_m_K": {"a": 3.7, "b": 3.7, "c": 1.8}, "frequency_below_which_heat_is_carried_in_100_nm_grains_cm-1": {"50%": 66, "90%": 195}, "percent_of_heat_by_the_lowest_three_branches_in_100_nm_grains": 64, "lattice_thermal_diffusivity_mm2_per_s": 2.1, "isochoric_heat_capacity_MJ_per_m3_K": 2.08, "heat_carriers": {"median_free_path_nm": 27, "median_speed_km_per_s": 2.6, "median_lifetime_ps": 10, "percent_of_heat_capacity_that_carries_half_the_heat": 0.93}, "heat_carriers_along_the_best_direction": {"median_speed_km_per_s": 2.2, "median_lifetime_ps": 9.9, "percent_of_heat_capacity_that_carries_half_the_heat": 0.63}, "heat_carriers_along_the_worst_direction": {"median_speed_km_per_s": 1.7, "median_lifetime_ps": 11, "percent_of_heat_capacity_that_carries_half_the_heat": 0.59}, "frequency_below_which_heat_is_carried_cm-1": {"50%": 52, "90%": 173}, "percent_of_heat_by_frequency_cm-1": {"0 to 25": 5, "25 to 50": 39, "50 to 75": 24, "75 to 100": 9, "100 to 125": 5, "125 to 150": 5, "150 to 175": 3, "175 to 200": 3, "200 to 225": 1, "225 to 250": 1, "over 250": 4}, "percent_of_heat_by_branch": {"1": 22, "2": 28, "3": 23, "4": 3, "5": 6, "6": 5, "7 to 30": 12}, "modes_that_carry_the_most_heat": [{"branch": 3, "at": "q = (1/11, 0, 0)", "equivalent_wavevectors": 6, "frequency_cm-1": 48, "speed_km_per_s": 6.6, "lifetime_ps": 26, "percent_of_heat": 9.0}, {"branch": 2, "at": "q = (1/11, 0, 0)", "equivalent_wavevectors": 6, "frequency_cm-1": 28, "speed_km_per_s": 3.9, "lifetime_ps": 39, "percent_of_heat": 4.9}, {"branch": 3, "at": "q = (0, 1/11, 1/3)", "equivalent_wavevectors": 6, "frequency_cm-1": 52, "speed_km_per_s": 5.7, "lifetime_ps": 15, "percent_of_heat": 3.4}, {"branch": 2, "at": "q = (1/11, 0, 1/3)", "equivalent_wavevectors": 6, "frequency_cm-1": 26, "speed_km_per_s": 3.2, "lifetime_ps": 42, "percent_of_heat": 2.9}, {"branch": 2, "at": "q = (0, 1/11, 1/3)", "equivalent_wavevectors": 6, "frequency_cm-1": 34, "speed_km_per_s": 4.2, "lifetime_ps": 21, "percent_of_heat": 2.5}, {"branch": 3, "at": "q = (1/11, 0, 1/3)", "equivalent_wavevectors": 6, "frequency_cm-1": 56, "speed_km_per_s": 5.7, "lifetime_ps": 11, "percent_of_heat": 2.5}, {"branch": 1, "at": "q = (1/11, 0, 1/3)", "equivalent_wavevectors": 6, "frequency_cm-1": 23, "speed_km_per_s": 2.5, "lifetime_ps": 46, "percent_of_heat": 2.0}, {"branch": 1, "at": "q = (1/11, 0, 0)", "equivalent_wavevectors": 6, "frequency_cm-1": 16, "speed_km_per_s": 2.5, "lifetime_ps": 40, "percent_of_heat": 2.0}], "heat_capacity_weighted_anharmonic_linewidth_percent_of_frequency": 2.3, "cubic_forces_at_classical_thermal_displacements_percent_of_harmonic": 14, "four_phonon_percent_of_heat_carrying_phonons_scattering": 16, "tunnelling_percent_of_conductivity": 6}, "measured": ["Measured: thermal conductivity 5.4 W/(m K) (commercial low-temperature co-fired ceramic).", "Measured: thermal conductivity 5.4 W/(m K) (low-temperature cofired ceramic).", "Measured: thermal conductivity 5.3 W/(m K) (dolomite type, ceramic)."], "ground_state": {"method": "r²SCAN", "program": "dft", "energy_above_hull_meV_per_atom": 0, "magnetic_order": "none"}, "notes_on_the_results": {"notes": ["The conductivity would be 20% higher without four-phonon scattering, and 1% lower in the relaxation-time approximation.", "Our own correction for the longest sound waves, which phono3py's mesh samples poorly, gives 13% of the conductivity.", "Tunnelling isn't calculated again for the mean values without four-phonon scattering, with one isotope of each element and in grains, but is held at 0.26 W/(m K).", "By the fitted force constants, the lowest optical mode at Γ is 94 cm⁻¹, moving the atoms mostly perpendicular to c, with 60% of its kinetic energy on Ba, 20% on O and 18% on Sn; and the lowest mode of the waves that double the cell, at q = (0, 1/2, 1), is 44 cm⁻¹, moving the atoms mostly perpendicular to c, with 60% of its kinetic energy on Ba, 23% on O and 15% on Sn.", "A separate calculation of its harmonic spectrum, by frozen waves, found no imaginary mode at its own wavevectors."]}, "run_times": {"this_property": ["Drawing of randomly displaced supercells: 1 s on 4 vCPUs (AMD EPYC).", "r²SCAN single point, 144 runs: from 8 s (30 atoms, 6 k-points) to 26 s (50 atoms, 2×2×2 k-mesh) on 4 vCPUs, summing to 35 min.", "r²SCAN single point, 2 runs (50 atoms, 12 k-points): 9 to 10 s each on 16 vCPUs (AMD EPYC).", "r²SCAN DFPT permittivity and Born charges with their ground state (10 atoms, 81 k-points, further k-points of its own for the field's response): 9 s on 16 vCPUs (AMD EPYC).", "phono3py and FourPhonon, phonon Boltzmann transport with three-phonon scattering and randomly sampled four-phonon processes, after a fit of force constants to given forces (10 atoms, 1,089 three-phonon q-points): 3.3 min on 16 vCPUs (Intel Xeon).", "Together these used 3.4 vCPU-hours."]}}